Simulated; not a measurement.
{"material": "amorphous SiO₂/largely crystalline HfO₂ with an oxide layer of 50% Ce and 50% Ti", "family": "dipole layers between amorphous silica and largely crystalline hafnia", "design": {"dopant": "Ti", "codopant": "Ce", "share": 50}, "added_cations_1e14_per_cm2": {"Ce": 3.63, "Ti": 3.63}, "method": "Learned potentials made this structure. NEP89 quenched the two films, and PET-MAD relaxed them, and then, with every mass set to 25 u, melted the middle of the stack at 5000 K, held it at 3200 K for 4.5 ps, cooled it to 1400 K in 9 ps and then to 100 K, and relaxed it. r²SCAN at 500 eV (PAW, Γ point, dipole correction) then relaxed it for up to 12 steps, towards 0.12 eV/Å. Atoms tagged 0 stayed where the potentials put them, and those tagged 2 moved as one body. The undoped stacks' and crystalline oxides' values were calculated beforehand in the DFT code, with the same PAW files. A threshold shift is the vacuum step of a blank, which is the same stack with a layer of HfO₂, less this stack's.", "check_against_measurements": "This method missed its check: for six elements, differences between mean shifts were 0.32 V off, where 0.25 was allowed and predicting no change gives 0.44. That supports a large change's direction, and not its size. The other quantities are unchecked. No measured shift was compared for Ce. Measured with Ti alone, in other stacks: about +0.25 V for 1 nm of its oxide (Maeng et al., Applied Physics Letters 96, 082905, 2010).", "limits": "There is no silicon channel, gate metal or fixed charge, and the layer was put at the interface by hand. The potentials have no explicit long-range electrostatics. PET-MAD's energies favour large dipoles more than r²SCAN's do, so it probably exaggerates differences between layers. The slab's free faces can set its gap. The melt's height is fixed by an assumed volume for each oxide, which the added thickness mostly repeats.", "note": "This is one small glass. Its step scatters from glass to glass by 0.6 to 1.2 V, depending on the layer, so only the mean of many is a prediction. A state's shares are as the DFT code divides it among the atoms, and another division would give other shares.", "zero_of_the_shifts": "The blank only adds HfO₂ to HfO₂, which should shift nothing, yet its vacuum step lies 0.26 ± 0.05 V from that of the stack with no layer, for an unknown cause. So the zero of these shifts is unsure by about that much, and those from the blank were mostly more negative than the measured ones.", "threshold_shift_of_all_cells_V": {"mean": -0.348, "standard_error": 0.055, "cells": 124, "mean_from_the_stack_with_no_layer": -0.085}, "r2SCAN": {"vacuum_step_hafnia_less_silica_eV": -0.885, "slab_gap_eV": 1.469, "highest_filled_state_shares": {"O": 0.95, "Si": 0.0, "Hf": 0.05, "Ce": 0.0, "Ti": 0.0}, "lowest_empty_state_shares": {"O": 0.04, "Si": 0.0, "Hf": 0.0, "Ce": 0.96, "Ti": 0.0}, "threshold_shift_V": -0.733, "largest_force_left_eV_per_angstrom": 0.036, "dopants": {"Ce": {"effective_coordination_number": 5.08, "oxygen_bond_angstrom": 2.219, "share_of_its_oxygens_on_Si": 0.55, "share_of_its_oxygens_on_Hf": 0.4}, "Ti": {"effective_coordination_number": 4.33, "oxygen_bond_angstrom": 1.868, "share_of_its_oxygens_on_Si": 0.25, "share_of_its_oxygens_on_Hf": 0.62}}, "Si_O_Si_bridges": 39, "oxygens_on_one_Si": 18, "O_O_bonds": 0}, "structure_from_the_learned_potentials": {"cell_angstrom": [10.5, 10.5, 30.0], "elements": "O O O O O O Si Si O Si Si O Si Si O O O Si O O O O O Si O Si O O O O O O Si O O Si Si Si O Si O O O O Si O O O Si O O Si Si Si O Si O O O Si O Si O O O Si O O O Si O O O Hf O Hf O O Hf O O O O O Hf Hf O O O O O O Hf O Hf O O O O Hf O O O O O O Hf Hf Hf Hf O O Hf O O O Hf Hf O O O Hf O O O Hf Hf Hf O Hf O O O Hf Hf O O Hf O O O O O Hf Ce Ce Ti O O O O O O Ce O O Ti O O O O O O Ti Ce O Ti O", "tags": "010010110101110000001111100001100101110110010101000011100010001111111111211221122212122212112112111122211112121122222122212122222121121112112111111111111111111111111111", "positions_angstrom": [[6.141, 8.973, 7.726], [1.439, 6.003, 12.267], [9.391, 1.949, 9.485], [10.166, 5.298, 6.68], [0.877, 7.688, 10.255], [6.963, 2.756, 8.838], [8.357, 3.202, 9.608], [1.95, 2.126, 12.509], [1.742, 6.793, 5.908], [4.289, 8.872, 10.972], [8.683, 5.002, 7.286], [8.791, 0.224, 11.591], [9.373, 1.458, 16.308], [3.196, 3.936, 19.693], [5.403, 3.307, 6.88], [3.148, 7.397, 8.084], [1.824, 9.548, 8.409], [3.17, 6.574, 6.68], [3.683, 3.306, 8.858], [4.172, 9.455, 9.475], [4.118, 6.706, 16.409], [2.366, 2.978, 11.178], [9.417, 6.114, 11.2], [3.768, 3.343, 10.482], [6.799, 5.788, 10.939], [0.199, 6.823, 6.43], [8.494, 9.266, 7.002], [4.538, 7.1, 5.951], [6.724, 8.22, 5.43], [4.867, 2.202, 10.921], [9.822, 1.957, 14.803], [7.877, 6.436, 7.064], [0.592, 8.653, 8.996], [2.788, 4.686, 15.484], [10.077, 9.801, 9.479], [9.02, 0.399, 10.012], [0.291, 6.898, 11.499], [7.605, 4.876, 14.778], [7.638, 0.006, 9.24], [8.122, 5.232, 11.663], [5.823, 1.522, 13.355], [3.407, 5.007, 6.931], [8.854, 4.558, 8.859], [0.093, 7.848, 12.891], [5.357, 8.448, 6.369], [5.168, 10.07, 11.756], [4.016, 9.436, 6.711], [1.566, 3.087, 13.727], [8.147, 7.855, 6.22], [7.968, 3.675, 6.6], [6.979, 1.038, 6.892], [7.304, 10.127, 7.713], [4.847, 1.126, 12.111], [5.319, 5.876, 10.314], [8.461, 4.116, 19.363], [4.506, 4.257, 7.847], [0.11, 7.644, 7.832], [5.345, 5.358, 8.76], [3.806, 0.341, 15.694], [3.329, 9.028, 8.159], [9.567, 7.525, 5.452], [6.842, 2.643, 7.228], [8.24, 3.676, 11.166], [2.842, 8.922, 16.894], [3.339, 1.193, 12.789], [5.69, 2.934, 14.162], [2.295, 7.296, 14.52], [9.703, 6.103, 18.56], [6.442, 9.1, 16.542], [1.017, 6.695, 13.723], [0.812, 1.04, 12.22], [7.176, 3.313, 14.638], [10.366, 3.494, 24.568], [0.467, 3.693, 15.32], [10.381, 5.136, 20.933], [10.364, 10.184, 23.042], [5.115, 9.066, 22.755], [6.762, 5.218, 20.929], [5.298, 6.685, 20.389], [5.114, 6.344, 22.556], [5.115, 3.814, 22.746], [6.863, 3.494, 24.565], [5.854, 2.7, 20.421], [8.614, 9.069, 22.75], [5.172, 0.928, 20.472], [6.864, 4.932, 23.036], [10.367, 6.3, 24.508], [10.362, 1.05, 24.519], [4.703, 0.15, 18.65], [1.614, 9.064, 22.751], [1.786, 4.738, 19.443], [3.975, 3.844, 18.236], [1.614, 7.592, 24.139], [3.369, 10.311, 20.875], [1.83, 0.24, 16.596], [8.616, 3.819, 22.754], [1.985, 7.357, 18.59], [9.772, 2.78, 17.143], [6.464, 2.418, 17.725], [5.988, 7.128, 17.049], [5.122, 1.093, 22.558], [8.615, 6.346, 22.553], [3.362, 8.74, 24.57], [6.857, 10.335, 20.857], [3.294, 7.592, 20.655], [1.885, 10.492, 18.676], [6.546, 3.839, 19.057], [1.615, 2.345, 24.144], [8.609, 6.065, 20.387], [5.114, 7.593, 24.142], [10.323, 0.204, 16.715], [6.068, 5.756, 18.549], [10.367, 4.93, 23.036], [3.365, 6.297, 24.512], [1.619, 6.341, 22.554], [10.363, 8.741, 24.567], [3.364, 10.178, 23.041], [8.64, 9.295, 20.301], [6.864, 6.3, 24.51], [6.865, 8.742, 24.568], [8.616, 1.099, 22.559], [1.472, 1.008, 20.405], [1.616, 3.812, 22.75], [4.893, 7.908, 13.904], [3.366, 3.491, 24.567], [3.366, 4.93, 23.037], [8.614, 7.596, 24.138], [5.116, 2.346, 24.141], [3.367, 1.049, 24.511], [10.387, 3.985, 18.746], [1.611, 1.092, 22.561], [1.454, 10.107, 14.651], [5.027, 7.975, 18.753], [6.865, 10.184, 23.043], [1.323, 6.631, 20.414], [10.358, 10.315, 20.917], [7.31, 7.663, 20.368], [8.615, 2.346, 24.145], [2.992, 8.788, 11.916], [8.627, 9.48, 18.396], [6.869, 1.052, 24.519], [8.907, 9.268, 14.797], [3.093, 2.421, 20.269], [3.335, 9.013, 19.139], [4.295, 5.994, 14.184], [5.708, 0.758, 16.782], [3.395, 3.423, 16.5], [3.942, 5.007, 20.674], [5.01, 4.114, 13.345], [7.988, 5.366, 13.268], [8.146, 7.295, 16.742], [4.232, 4.842, 10.952], [0.229, 5.604, 14.557], [9.959, 10.376, 13.394], [10.082, 7.692, 20.541], [6.362, 5.76, 15.38], [8.341, 9.219, 16.566], [0.442, 7.619, 16.374], [0.354, 2.38, 19.723], [8.84, 4.83, 15.798], [1.918, 2.331, 16.487], [7.922, 0.74, 16.314], [4.826, 2.741, 15.552], [2.241, 7.252, 16.763], [3.379, 9.446, 13.976], [0.693, 4.889, 17.011], [9.786, 6.28, 16.727], [4.902, 7.383, 10.73]]}, "structure_after_r2SCAN": {"cell_angstrom": [10.5, 10.5, 30.0], "elements": "O O O O O O Si Si O Si Si O Si Si O O O Si O O O O O Si O Si O O O O O O Si O O Si Si Si O Si O O O O Si O O O Si O O Si Si Si O Si O O O Si O Si O O O Si O O O Si O O O Hf O Hf O O Hf O O O O O Hf Hf O O O O O O Hf O Hf O O O O Hf O O O O O O Hf Hf Hf Hf O O Hf O O O Hf Hf O O O Hf O O O Hf Hf Hf O Hf O O O Hf Hf O O Hf O O O O O Hf Ce Ce Ti O O O O O O Ce O O Ti O O O O O O Ti Ce O Ti O", "tags": "010010110101110000001111100001100101110110010101000011100010001111111111211221122212122212112112111122211112121122222122212122222121121112112111111111111111111111111111", "positions_angstrom": [[6.141, 8.973, 7.726], [1.502, 5.822, 12.107], [9.391, 1.949, 9.485], [10.166, 5.298, 6.68], [0.87, 7.69, 10.264], [6.963, 2.756, 8.838], [8.362, 3.194, 9.599], [2.092, 1.883, 12.48], [1.742, 6.793, 5.908], [4.327, 8.78, 10.93], [8.683, 5.002, 7.286], [8.847, 0.204, 11.606], [9.536, 1.131, 16.316], [3.413, 3.508, 19.672], [5.403, 3.307, 6.88], [3.148, 7.397, 8.084], [1.824, 9.548, 8.409], [3.17, 6.574, 6.68], [3.683, 3.306, 8.858], [4.172, 9.455, 9.475], [4.34, 6.433, 16.397], [2.466, 2.798, 11.18], [9.435, 6.076, 11.174], [3.848, 3.218, 10.476], [6.819, 5.756, 10.994], [0.199, 6.823, 6.43], [8.494, 9.266, 7.002], [4.538, 7.1, 5.951], [6.724, 8.22, 5.43], [4.945, 2.048, 10.858], [9.983, 1.611, 14.802], [7.877, 6.436, 7.064], [0.592, 8.653, 8.996], [3.018, 4.39, 15.506], [10.077, 9.801, 9.479], [9.025, 0.395, 10.022], [0.346, 6.795, 11.465], [7.792, 4.634, 14.749], [7.638, 0.006, 9.24], [8.164, 5.184, 11.668], [6.0, 1.316, 13.252], [3.407, 5.007, 6.931], [8.854, 4.558, 8.859], [0.228, 7.629, 12.931], [5.357, 8.448, 6.369], [5.282, 9.902, 11.703], [4.016, 9.436, 6.711], [1.706, 2.8, 13.724], [8.147, 7.855, 6.22], [7.968, 3.675, 6.6], [6.979, 1.038, 6.892], [7.304, 10.127, 7.713], [4.976, 0.96, 12.046], [5.353, 5.792, 10.329], [8.682, 3.703, 19.369], [4.506, 4.257, 7.847], [0.11, 7.644, 7.832], [5.345, 5.358, 8.76], [3.945, 0.076, 15.725], [3.329, 9.028, 8.159], [9.567, 7.525, 5.452], [6.842, 2.643, 7.228], [8.251, 3.636, 11.161], [3.016, 8.595, 16.859], [3.498, 1.006, 12.778], [5.885, 2.684, 14.122], [2.472, 6.996, 14.43], [9.888, 5.716, 18.574], [6.637, 8.76, 16.57], [1.184, 6.413, 13.636], [0.994, 0.756, 12.175], [7.388, 3.075, 14.53], [10.609, 3.015, 24.572], [0.611, 3.391, 15.304], [10.628, 4.683, 20.924], [10.607, 9.706, 23.047], [5.358, 8.588, 22.76], [6.991, 4.774, 20.935], [5.536, 6.26, 20.409], [5.357, 5.866, 22.561], [5.358, 3.336, 22.751], [7.106, 3.016, 24.57], [6.138, 2.222, 20.406], [8.857, 8.591, 22.754], [5.436, 0.469, 20.489], [7.107, 4.454, 23.041], [10.61, 5.822, 24.512], [10.605, 0.572, 24.524], [4.948, -0.249, 18.649], [1.857, 8.586, 22.755], [2.02, 4.336, 19.415], [4.167, 3.386, 18.205], [1.857, 7.114, 24.144], [3.605, 9.866, 20.874], [1.99, -0.071, 16.636], [8.858, 3.341, 22.758], [2.216, 6.972, 18.576], [9.906, 2.47, 17.123], [6.679, 2.107, 17.657], [6.207, 6.79, 17.106], [5.365, 0.615, 22.563], [8.858, 5.868, 22.558], [3.604, 8.262, 24.574], [7.098, 9.87, 20.866], [3.513, 7.155, 20.658], [2.12, 10.102, 18.685], [6.769, 3.436, 19.075], [1.858, 1.867, 24.149], [8.843, 5.623, 20.42], [5.357, 7.115, 24.147], [10.487, -0.105, 16.769], [6.26, 5.352, 18.558], [10.61, 4.452, 23.041], [3.608, 5.819, 24.516], [1.862, 5.863, 22.558], [10.606, 8.263, 24.571], [3.607, 9.7, 23.046], [8.889, 8.859, 20.31], [7.107, 5.822, 24.515], [7.108, 8.264, 24.573], [8.859, 0.62, 22.563], [1.698, 0.596, 20.411], [1.859, 3.334, 22.754], [5.033, 7.694, 13.86], [3.609, 3.013, 24.571], [3.608, 4.452, 23.041], [8.857, 7.118, 24.143], [5.359, 1.868, 24.145], [3.61, 0.571, 24.516], [10.605, 3.586, 18.746], [1.854, 0.614, 22.566], [1.586, 9.831, 14.682], [5.272, 7.605, 18.8], [7.108, 9.706, 23.048], [1.569, 6.204, 20.425], [10.601, 9.883, 20.918], [7.551, 7.219, 20.378], [8.858, 1.868, 24.15], [3.05, 8.687, 11.897], [8.85, 9.092, 18.409], [7.112, 0.573, 24.523], [9.102, 8.993, 14.805], [3.304, 2.012, 20.284], [3.558, 8.607, 19.15], [4.515, 5.762, 14.215], [5.894, 0.408, 16.789], [3.585, 3.058, 16.448], [4.199, 4.554, 20.644], [5.164, 3.881, 13.355], [8.094, 5.27, 13.279], [8.34, 6.96, 16.753], [4.339, 4.7, 10.991], [0.47, 5.27, 14.463], [10.084, 10.161, 13.354], [10.328, 7.251, 20.56], [6.543, 5.456, 15.414], [8.554, 8.882, 16.567], [0.63, 7.282, 16.384], [0.602, 1.942, 19.632], [9.056, 4.542, 15.733], [2.066, 2.018, 16.469], [8.092, 0.401, 16.316], [5.055, 2.415, 15.508], [2.429, 6.929, 16.748], [3.49, 9.222, 13.966], [0.867, 4.55, 16.991], [9.974, 5.943, 16.766], [4.896, 7.295, 10.659]]}, "run_times": ["melt and quench of 2 cells with the learned potential PET-MAD, 64 runs (168 atoms): 2,435 to 5,540 s each on 4 vCPUs (AMD EPYC, Intel Xeon).", "r²SCAN relaxation, 128 runs (168 atoms): 388 to 6,854 s each on 16 vCPUs (AMD EPYC, Intel Xeon).", "HSE06 single point, 3 runs (168 atoms): 588 to 840 s each on 16 vCPUs (AMD EPYC)."]}